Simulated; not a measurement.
{"subject": "a clean grain boundary", "material": "Sn (β-tin)", "boundary": "Σ25 (710)[001] symmetric tilt boundary", "method": "Plane-wave PAW DFT in our DFT code, at 0 K, without vibrations or spin–orbit coupling. The cell is a periodic bicrystal of 84 atoms, with two equivalent boundaries about 17 Å apart. r²SCAN relaxed its atoms (to 0.01 eV/Å, from a shaken start in place of the program's test for saddles) and its third vector, with the other two held at r²SCAN's bulk lattice. The boundary's energy is the bicrystal's excess over the perfect crystal, on the same k-points in the plane. The work of separation is the energy to part one boundary into two faces in the same repeat, so it has no plastic work and no larger reconstruction. The faces are as the cut leaves them, and may keep part of the boundary. r²SCAN relaxed the faces on a coarser mesh, and their energy is on the bicrystal's. The values in PBEsol and RPBE are single points on r²SCAN's structures, scaled evenly to each method's own bulk volume. The bicrystal's mesh has 56 k-points, a Gaussian smearing of 0.15 eV is extrapolated to none, and the smooth cutoff's middle is 450 eV in r²SCAN, 450 eV in PBEsol and 450 eV in RPBE. The search for lower electronic states was on for these energies.", "search": "Potentials only proposed the structures. 4,474 trials, many with annealing, varied the grains' slide and the boundary's number of atoms, in repeats of up to 2 coincidence cells. Most ran on the learned potential NEP89, and the learned potential PET-MAD ranked the best. The first two searches, which were independent, ended on the same energy. r²SCAN relaxed 5 candidates, and this is the lowest that ended soundly, or the simplest within 0.003 J/m² plus 0.7% of it. The cut is the weakest that the potential found among 45 flat and wavy ones, with the two weakest compared in r²SCAN.", "lab_check": "This sort missed its lab check, of clean boundaries in metals. The median of three of our higher-energy boundaries stood for a polycrystal. The energies were measured hot, and ours are at 0 K. Works of separation are unchecked.", "our_tests": "These are of samples from all our crystals. Of 62 boundaries searched again, about three times as long and from other seeds, 4 fell by 3 to 5% in energy and no other by over 1%. In 30, grains 1.7 times as thick changed the energy by 1.3% on average (at most 6.5%), and the excess volume by 0.03 Å (10% of its mean). Relaxing 13 again, with no symmetry and the program's own tolerances and test for saddles, left 12 within 0.5%, while one grain of the other transformed. On six, VASP's r²SCAN was within 3% of our DFT code's in the work of separation, and in the energy within 4%, or 0.003 J/m² for a twin of 0.02.", "doubts": ["In our r²SCAN single points α-tin lies about 0.12 eV an atom below β-tin, and the simple hexagonal form only 0.006 above, so open or wide cores may be favoured.", "Some of these results are doubtful; see the notes after them."], "geometry": {"relation": "The upper grain is the lower one turned by 180° about the boundary's normal.", "disorientation_deg": 16.3, "lower_grain's_directions": {"x": "[001]", "y": "[1-70]"}, "r²SCAN_lattice_constants_A": [5.883, 5.883, 3.189], "in_series": ["symmetric tilt about [001], at 16.3° (the tilt angle, which is 0° on (100))"]}, "boundary_energy_J_m2": {"r²SCAN": 0.264, "PBEsol": 0.199, "RPBE": 0.139}, "work_of_separation_J_m2": {"r²SCAN": 0.66, "PBEsol": 0.81, "RPBE": 0.41}, "agreement": "The methods agree on the sign of the boundary's energy, and span 47% of r²SCAN's value. The methods agree on the sign of the work of separation, and span 61% of r²SCAN's value.", "r²SCAN_plain_faces": {"about": "r²SCAN relaxed the perfect crystal's slab, 14 Å thick or more and in its smallest repeat, at the flat cut on this plane that the potential found weakest. Where the grains' planes differ, it's the mean of their two slabs. The work to those faces is the work of that cleaving less the boundary's energy. ", "work_of_cleaving_the_perfect_crystal_J_m2": 0.92, "work_of_separation_to_those_faces_J_m2": 0.65}, "r²SCAN_form": {"about": "A bond joins atoms within 4.12 Å. An atom is disturbed if its nearest shells, of twelve or more atoms, lie, as a root mean square, over a tenth of the shortest bond from their places in either grain. A hole's radius is the distance from its middle to the nearest nucleus. Counts are for one boundary.", "excess_volume_A3_per_A2": -0.08, "repeat_in_coincidence_cells": 1, "repeat's_area_A2": 66.3, "the_boundary's_plane_is": "no mirror or glide plane", "disturbed_atoms_per_nm2": 31.7, "net_bonds_missing_per_nm2": -10.6, "bonds_cut_in_separation_per_nm2": 27.1, "shortest_distances_A": {"bicrystal": {"Sn–Sn": 2.91}, "bulk": {"Sn–Sn": 3.05}}, "roomiest_hole's_radius_A": {"bicrystal": 2.45, "bulk": 2.27}}, "r²SCAN_sites": {"about": "The 12 most disturbed of the boundary's unlike sites, and then the bulk's.", "columns": ["element", "height_over_the_boundary_A", "in_each_repeat", "bonds", "shortest_bond_A", "mean_bond_A", "voronoi_volume_A3", "bader_charge_e"], "rows": [["Sn", 0.0, 1, 12, 2.91, 3.5, 28.3, 0.01], ["Sn", 0.0, 1, 10, 3.19, 3.36, 27.8, 0.01], ["Sn", 0.0, 1, 8, 3.03, 3.16, 26.8, -0.01], ["Sn", 1.36, 2, 12, 2.99, 3.43, 26.4, 0.01], ["Sn", 2.69, 2, 11, 2.91, 3.42, 26.9, -0.01], ["Sn", 1.6, 2, 9, 3.06, 3.39, 29.7, 0.01], ["Sn", 4.05, 2, 11, 3.03, 3.4, 26.5, 0.0], ["Sn", 1.43, 2, 10, 2.99, 3.35, 26.8, -0.02], ["Sn", 3.17, 2, 10, 3.03, 3.43, 28.5, 0.01], ["Sn", 1.5, 2, 10, 3.03, 3.4, 28.1, 0.01], ["Sn", 2.96, 2, 11, 3.03, 3.45, 27.5, 0.0], ["Sn", 5.51, 2, 10, 3.03, 3.35, 27.0, 0.01], ["Sn", "bulk", null, 10, 3.05, 3.37, 27.6, 0.0]]}, "r²SCAN_other_forms": [{"repeat_in_coincidence_cells": 2, "boundary_energy_J_m2": 0.27, "excess_volume_A3_per_A2": 0.22}, {"repeat_in_coincidence_cells": 2, "boundary_energy_J_m2": 0.276, "excess_volume_A3_per_A2": 0.11}], "r²SCAN_structure": {"about": "The relaxed bicrystal, in Cartesian Å. One boundary lies at z = 17.40, and the other at about 0.", "cell": [[3.189, 0.0, 0.0], [-1.594, 20.801, 0.0], [0.0, 0.0, 34.791]], "atoms": ["Sn 1.59 16.54 0.00", "Sn 0.00 19.44 0.00", "Sn 0.00 1.29 0.00", "Sn -0.74 13.78 1.36", "Sn 2.07 10.82 1.43", "Sn -0.37 7.89 1.50", "Sn 1.84 4.96 1.60", "Sn 2.56 2.20 2.69", "Sn 0.33 19.99 2.96", "Sn 1.20 17.08 3.17", "Sn 0.60 14.24 4.05", "Sn 1.03 11.24 4.24", "Sn 0.30 8.29 4.49", "Sn 1.21 5.40 4.70", "Sn 0.43 2.55 5.51", "Sn -0.52 20.40 5.84", "Sn -1.25 17.47 6.13", "Sn -0.59 14.61 6.85", "Sn 1.98 11.65 7.10", "Sn -0.46 8.72 7.41", "Sn 1.94 5.79 7.66", "Sn 2.67 2.94 8.37", "Sn 1.99 0.00 8.70", "Sn 1.07 17.86 9.03", "Sn 0.34 15.01 9.74", "Sn 1.13 12.08 9.98", "Sn 0.39 9.16 10.30", "Sn 1.00 6.20 10.55", "Sn 0.34 3.33 11.27", "Sn 1.08 0.40 11.55", "Sn -1.16 18.25 11.89", "Sn -0.38 15.41 12.69", "Sn 1.90 12.51 12.91", "Sn -0.57 9.57 13.15", "Sn 2.20 6.56 13.34", "Sn 2.80 3.72 14.23", "Sn 1.93 0.81 14.43", "Sn 0.96 18.60 14.70", "Sn 0.24 15.84 15.79", "Sn 1.22 12.91 15.89", "Sn 0.47 9.98 15.97", "Sn 0.85 7.02 16.04", "Sn 0.00 4.26 17.40", "Sn 1.59 1.36 17.40", "Sn 1.59 19.51 17.40", "Sn 2.34 7.02 18.75", "Sn -0.47 9.98 18.82", "Sn 1.97 12.91 18.90", "Sn -0.24 15.84 19.00", "Sn -0.96 18.60 20.09", "Sn 1.26 0.81 20.36", "Sn 0.39 3.72 20.56", "Sn 0.99 6.56 21.45", "Sn 0.57 9.57 21.64", "Sn 1.29 12.51 21.88", "Sn 0.38 15.41 22.10", "Sn 1.16 18.25 22.90", "Sn 2.11 0.40 23.24", "Sn 2.85 3.33 23.52", "Sn 2.19 6.20 24.24", "Sn -0.39 9.16 24.49", "Sn 2.06 12.08 24.81", "Sn -0.34 15.01 25.05", "Sn -1.07 17.86 25.76", "Sn 1.20 0.00 26.09", "Sn 0.52 2.94 26.42", "Sn 1.25 5.79 27.13", "Sn 0.46 8.72 27.38", "Sn 1.20 11.65 27.69", "Sn 0.59 14.61 27.94", "Sn 1.25 17.47 28.66", "Sn 0.52 20.40 28.95", "Sn 2.75 2.55 29.28", "Sn 1.98 5.40 30.09", "Sn -0.30 8.29 30.30", "Sn 2.16 11.24 30.55", "Sn -0.60 14.24 30.74", "Sn -1.20 17.08 31.62", "Sn -0.33 19.99 31.83", "Sn 0.63 2.20 32.10", "Sn 1.35 4.96 33.19", "Sn 0.37 7.89 33.29", "Sn 1.12 10.82 33.36", "Sn 0.74 13.78 33.43"]}, "notes_on_the_results": {"doubts": ["The grains are distorted even in their middles (an atom's neighbours lie up to 0.22 Å from their places), so the two boundaries interact. ", "Its other forms may differ from it only in their grains' thickness.", "50% of the cell's atoms fit neither grain, so this is a wide layer, perhaps of another phase, whose energy needn't be a sharp boundary's and may depend on the cell."]}, "run_times": ["search for the boundary's low forms, on the learned potential NEP89 (in LAMMPS) and the learned potential PET-MAD, 2 runs: 866 to 926 s each on 16 vCPUs (AMD EPYC).", "r²SCAN relaxation of the bulk, in our DFT code (2 atoms): 117 s on 16 vCPUs (AMD EPYC).", "r²SCAN relaxation of one form of the boundary, with single points of it and of the perfect crystal, in our DFT code, 3 runs (84 to 86 atoms): 318 to 595 s each on 16 vCPUs (AMD EPYC, Intel Xeon).", "r²SCAN relaxation of one form of the boundary, with single points of it and of the perfect crystal, in our DFT code (170 atoms): 1,218 s on 32 vCPUs (AMD EPYC 9755).", "r²SCAN relaxation of one form of the boundary, with single points of it and of the perfect crystal, in our DFT code (162 atoms): 39 s on one H100.", "r²SCAN single points of the bicrystal and the perfect crystal, in our DFT code, 6 runs (84 to 170 atoms): 29 to 56 s each on one H100.", "search for the weakest cut, on the learned potential PET-MAD (84 atoms): 101 s on 16 vCPUs (AMD EPYC).", "r²SCAN relaxation and single point of the cleaved cell, in our DFT code, 3 runs (34 to 84 atoms): 18 to 51 s each on one H100.", "PBEsol relaxation of the bulk, in our DFT code (2 atoms): 77 s on 16 vCPUs (AMD EPYC).", "PBEsol single points of the bicrystal and the perfect crystal, in our DFT code (84 atoms): 27 s on one H100.", "PBEsol single point of the cleaved cell, in our DFT code (84 atoms): 28 s on one H100.", "RPBE relaxation of the bulk, in our DFT code (2 atoms): 103 s on 16 vCPUs (AMD EPYC).", "RPBE single points of the bicrystal and the perfect crystal, in our DFT code (84 atoms): 24 s on one H100.", "RPBE single point of the cleaved cell, in our DFT code (84 atoms): 31 s on one H100.", "search for the perfect crystal's weakest flat cut, on the learned potential PET-MAD (34 atoms): 39 s on 8 vCPUs (AMD EPYC)."]}